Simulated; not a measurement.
{"formula": "RbUTiO5", "space_group": "C2/c", "property": "magnetic ground state among collinear orders", "method": {"name": "r²SCAN+U (U = 1 eV on uranium and 1.4 eV on Ti)", "program": "dft", "known_error": "On oxides and halides of Ce and uranium we have tested it on only two measured magnets, which are too few to give its error."}, "notes": ["The moments are spins alone, and a site's is that within a sphere whose radius is about 0.4 of its atom's shortest bond.", "The values with spin–orbit coupling rest on a further run, with no atom moved and the spins started along c. All the others leave it out. A small change in an actinide's spin doesn't show that the coupling matters little.", "The moments on uranium are the spins alone, without the orbital moment, which opposes the spin and is usually as large or larger. The real moments on uranium, and their order, may be quite different, or they may vanish.", "In our tests on UO₂, CeO₂ and CeF₃, the gap in r²SCAN+U was about 1 to 3 eV too narrow (against the measured gaps in Chen and Kaltsoyannis, J. Phys. Chem. C 126, 11426, 2022; Lukens et al., Chemical Science, 2023; and Itoh et al., Journal of Luminescence, 2009).", "With spin–orbit coupling a gap in r²SCAN+U is usually too narrow, so it needn't be nearer the real one than the gap without."], "caution": "Some of these results are doubtful; see the notes after them.", "values": {"magnetic_order": "antiferromagnetic", "kind_of_order_is_decided_in_this_method": true, "net_moment_μB_per_formula_unit": 0.0, "site_moments_μB": {"U": [0.9, -0.9]}, "with_spin_orbit": {"sizes_of_spin_moments_μB": {"U": 0.83}}, "without_it_on_the_same_k_points": {"sizes_of_spin_moments_μB": {"U": 0.9}}, "list_of_orders": [{"order": "spins opposed in all of the U–U pairs at 4.02 Å and all at 6.25 Å", "energy_meV_per_magnetic_atom": -4.9}, {"order": "the ground state's order (spins opposed in all of the U–U pairs at 4.02 Å and none at 6.25 Å)", "energy_meV_per_magnetic_atom": -4.9}, {"order": "spins opposed in all of the U–U pairs at 4.02 Å and half at 6.25 Å", "energy_meV_per_magnetic_atom": -4.9}, {"order": "spins opposed in half of the U–U pairs at 4.02 Å and none at 6.25 Å", "energy_meV_per_magnetic_atom": -2.4}, {"order": "parallel spins", "energy_meV_per_magnetic_atom": 0}]}, "structure": {"cell": {"a": 7.541, "b": 9.97, "c": 8.034, "beta": 115.4}, "sites": [["Rb", "4e", 0, 0.3332, 0.25], ["U", "4a", 0, 0, 0], ["Ti", "4e", 0, 0.6904, 0.25], ["O", "4e", 0, 0.06, 0.25], ["O", "8f", 0.0834, 0.2014, 0.6117], ["O", "8f", 0.1979, 0.4213, 0.8946]], "relaxed_in": "r²SCAN+U (U = 1 eV on uranium and 1.4 eV on Ti)", "starting_structure": "a calculated one from the Alexandria database"}, "ground_state": {"method": "r²SCAN+U", "program": "dft", "energy_above_hull_meV_per_atom": 41}, "notes_on_the_results": {"notes": ["By their coarse meshes of k-points, the list's energies can be several meV off.", "Spins are opposed in all of the U–U pairs at 4.02 Å. The spins form alternating (001) layers, 3.6 Å apart. The pairs that O bridges at over 140° are U–O–U at 4.02 Å (147°), all opposed.", "This is the lowest state found from nine collinear starts. The list's distances and energies, per U, are from rougher runs with fewer k-points, on the structure relaxed from parallel spins. With the full k-points, and relaxed only where that promised a gain, this state lies 5.0 meV per U below parallel spins. Relaxing this order promised next to no gain, so its structure is the one to which the parallel start relaxed. The list leaves out further states, from −2.3 up.", "The electrons with a U may settle in several states, and this is the lowest that a search found in this cell."]}}